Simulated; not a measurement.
{"formula": "LaTaN3", "space_group": "Cm", "property": "relaxed structure and formation energy", "method": {"name": "r²SCAN", "program": "dft", "known_error": "On compounds other than oxides and halides in our tests, it missed measured formation enthalpies by 0.06 eV per atom and volumes by 1.6% on average. Its competing phases and elements may have used one too. Put on one zero, their energies agreed within 0.13 meV per atom in nine of ten, but about one magnetic run in fifty ended in another state."}, "notes": ["The values with spin–orbit coupling rest on a further run, with no atom moved. All the others leave it out.", "The hull is built from a list of measured and predicted phases of these elements, in the same method. Most of those were relaxed by a learned potential and then loosely by DFT, which in a few left the potential's cell as it was.", "In our tests the cohesive energies of 22 transition metals missed by 0.4 eV per atom on average, and a compound carries its elements' errors in proportion.", "A label such as La1 counts that element's sites, in the structure's order.", "The formation energy is relative to double hcp La, bcc Ta and N₂ molecules.", "The gap in r²SCAN is typically 20 to 30% too narrow, by our tests."], "structure": {"cell": {"a": 12.033, "b": 4.097, "c": 6.015, "beta": 113.26}, "sites": [["La", "2a", 0, 0, 0], ["La", "2a", 0.216, 0, 0.6355], ["Ta", "2a", 0.4575, 0, 0.4362], ["Ta", "2a", 0.749, 0, 0.1481], ["N", "2a", 0.2565, 0, 0.2246], ["N", "2a", 0.4321, 0, 0.7579], ["N", "2a", 0.5611, 0, 0.8002], ["N", "2a", 0.5904, 0, 0.3187], ["N", "2a", 0.7835, 0, 0.8726], ["N", "2a", 0.9282, 0, 0.3757]], "relaxed_in": "r²SCAN", "before_relaxation": {"source": "a calculated one from the Alexandria database", "space_group": "Cm", "cell": {"a": 12.061, "b": 4.115, "c": 6.045, "beta": 113.38}, "sites": [["La", "2a", 0, 0, 0], ["La", "2a", 0.2175, 0, 0.6326], ["Ta", "2a", 0.4573, 0, 0.432], ["Ta", "2a", 0.7475, 0, 0.1436], ["N", "2a", 0.256, 0, 0.2227], ["N", "2a", 0.4324, 0, 0.7567], ["N", "2a", 0.5606, 0, 0.7989], ["N", "2a", 0.5904, 0, 0.3133], ["N", "2a", 0.7832, 0, 0.867], ["N", "2a", 0.929, 0, 0.3719]]}}, "values": {"formation_energy_eV_per_atom": -1.37, "energy_above_hull_meV_per_atom": 62, "cohesive_energy_eV_per_atom": 6.62, "band_gap_eV": 1.75, "gap_is_direct": false, "least_direct_gap_eV": 1.83, "density_g_per_cm3": 8.82, "volume_Å3_per_atom": 13.62, "magnetic_order": "none", "formation_energy_with_spin_orbit_eV_per_atom": -1.367, "band_gap_with_spin_orbit_eV": 1.73, "least_direct_gap_with_spin_orbit_eV": 1.82, "dimensions_of_bonding": 3, "is_polar": true, "nearest_neighbours_Å": {"N–N": 1.47, "Ta–N": 1.86, "La–N": 2.41}, "neighbours": {"La1": "9 N at 2.41 to 2.84 Å, 7 Ta at 3.44 to 3.82 Å and 6 La at 3.68 to 4.10 Å [1 more N at 3.50 Å]", "La2": "10 N (6 at 2.41 to 2.80 and 4 at 3.18 to 3.38 Å), 7 Ta at 3.52 to 3.72 Å and 6 La at 3.68 to 4.10 Å [1 more N at 3.87 Å]", "Ta1": "6 N at 1.99 to 2.24 Å, 2 Ta at 3.17 Å and 7 La (4 at 3.52, 1 at 3.55 and 2 at 3.82 Å)", "Ta2": "6 N (4 at 1.86 to 2.09 and 2 at 2.40 to 2.50 Å), 2 Ta at 3.17 Å and 7 La at 3.44 to 3.72 Å", "N1": "3 Ta (2 at 2.09 and 1 at 2.24 Å) and 2 La at 2.70 and 2.84 Å", "N2": "1 N at 1.47 Å, 1 Ta at 2.07 Å (N–N–Ta 68°) and 3 La (1 at 2.41 and 2 at 2.46 Å)", "N3": "1 N at 1.47 Å, 2 Ta at 2.05 and 2.40 Å and 4 La (2 at 2.62 and 2 at 3.18 Å)", "N4": "2 Ta at 1.99 and 2.50 Å and 4 La (2 at 2.72 and 2 at 2.80 Å)", "N5": "1 Ta at 1.86 Å and 3 La (1 at 2.41 and 2 at 2.44 Å)", "N6": "3 Ta (1 at 2.05 and 2 at 2.09 Å) and 2 La at 2.72 and 3.19 Å"}, "lowest_mixture_of_other_formulas": [{"formula": "La3Ta2N6", "space_group": "I4/mmm", "share_of_atoms": 0.733, "formation_energy_eV_per_atom": -1.643, "structure_is_from": "the Materials Project"}, {"formula": "Ta3N5", "space_group": "Cmcm", "share_of_atoms": 0.178, "formation_energy_eV_per_atom": -1.274, "structure_is_from": "the Materials Project"}, {"formula": "N2", "space_group": "Pa-3", "share_of_atoms": 0.089, "formation_energy_eV_per_atom": -0.016, "structure_is_from": "the Materials Project"}], "energy_above_that_mixture_meV_per_atom": 62}, "notes_on_the_results": {"notes": ["DFT reaches this structure both by itself and after a learned potential has taken the relaxation's first steps. No distortion of lower symmetry was looked for, except any that an order of spins or orbitals brings, so the crystal may be unstable against one.", "Through its 9 N, La1 shares faces with 4 La and 2 Ta, edges with 2 La and 5 Ta, and corners with 4 La and 1 Ta. Through its 10 N, La2 shares faces with 4 La and 4 Ta, edges with 2 La and 3 Ta, and corners with 6 La and 2 Ta. Through its 6 N, Ta1 shares faces with 2 La, edges with 5 La and 2 Ta, and corners with 2 La and 4 Ta (Ta–N–Ta 154 to 177°). Through its 6 N, Ta2 shares faces with 4 La, edges with 3 La and 2 Ta, and corners with 1 La and 4 Ta (Ta–N–Ta 154 to 177°).", "Another structure of this formula, one from the Materials Project in space group P2_1/c, lies 2 meV per atom below the crystal, which counts as a tie, and has nearly the same volume.", "No moments survive from a start with parallel spins.", "The band gap is indirect, from the zone-boundary point k = (0, 0, 0.5) to Γ. The least direct gap lies at Γ. Here k is in the reciprocal axes of the conventional cell."]}, "run_times": {"relaxation_and_ground_state": ["The learned potential PET-MAD, first guess at the structure, which DFT may not use (10 atoms): 19 s on 4 vCPUs (AMD EPYC).", "r²SCAN single point, 4 runs (10 atoms): from 8 s (48 k-points) to 23 s (270 k-points) on 4 vCPUs (AMD EPYC), summing to 65 s.", "r²SCAN relaxation, 3 runs (10 atoms): from 12 s (64 k-points, 3 steps) to 25 s (60 k-points, 10 steps) on 4 vCPUs (AMD EPYC), summing to 53 s.", "r²SCAN single point with band energies, 3 runs (10 atoms, 64 k-points): from 11 s (bands at 36 k-points) to 23 s (bands at 140 k-points) on 4 vCPUs (AMD EPYC), summing to 45 s.", "r²SCAN+SOC single point with band energies (10 atoms, 48 k-points, bands at 11 k-points): 11 s on 16 vCPUs (AMD EPYC).", "Together these used 15 vCPU-minutes."]}}